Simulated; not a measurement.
{"title": "Dissociative adsorption, on bare GaAs(110): ZnEt₂ dissociates at its bond to Et", "sort": "dissociative adsorption", "process": "Steps of this sort occur in chemical vapour and atomic layer deposition. These molecules and this surface are one of many combinations that were calculated for comparison, and need not be a working process.", "equation": "ZnEt₂ → ZnEt* + Et*", "notation": "A star marks what is bound to the surface. Et is ethyl.", "surface": "bare GaAs(110)", "molecules": ["ZnEt₂, diethylzinc (DEZ)"], "series": [{"series": "on several surfaces: ZnEt₂ dissociates at its bond to Et", "what_changes": "the surface", "here": "bare GaAs(110)"}], "method": {"slab": "The slab was cut from the bulk crystal, with 5 atomic layers and a bare, relaxed back. The lowest 2 are held. The cell has r²SCAN+rVV10's own lattice constants. For this record DFT relaxed all but the 24 held atoms of the slab's 60 (Ga₃₀As₃₀), in a periodic cell of 11.98 by 11.30 Å at 90° (1.35 nm²) that is 25 Å high.", "dft": "Plane-wave PAW DFT in our DFT code, with a cutoff of 510 eV (around which the plane waves fade out), a 2×2 mesh of k-points shifted from Γ by 0.5 and 0.5 of a step, Gaussian smearing of 0.01 eV and a dipole correction. Each gas is one molecule in a box, at the same cutoff. Structures were converged on r²SCAN+rVV10's own forces, to 0.03 eV/Å unless a doubt says otherwise, by our optimiser, in which a learned potential only chooses the next point. Each energy is then a single point with a search for lower electronic states, magnetic ones included. The values in HSE06-D3(BJ), rev-vdW-DF2, RPBE and ωB97M-V are such single points on r²SCAN+rVV10's structures, and not those methods' own minima or saddles. RPBE has no dispersion term, so can put a state that dispersion binds, as it does a large adsorbed molecule, far too high.", "search": "Paths were searched with the potential PET-MAD (PET-MAD-S 1.6, learned from r²SCAN without spin), with D3(BJ) added. From 4 choices of reacting atoms it relaxed 268 poses with the bonds half made, tried to climb from 34 of them to saddles, and drove the bonds from 52 other starts, and found 31 paths, repeats included. The choices were of these sorts: with the molecule's Zn brought to an As atom bonded to three Ga, and its C to a Ga atom bonded to three As, across the bond between those; with the molecule's Zn brought to an As atom bonded to four Ga, and its C to a Ga atom bonded to three As, across the bond between those. A second learned potential made 105 further searches for saddles and relaxed 200 poses of the adsorbed gas. One of the lowest paths was then tried in DFT. A lower path, or another reaction altogether, may exist. Any barrier between the gas and the path's start wasn't searched for in DFT.", "warnings": "The optimiser's points go through the program's interface for dynamics, which can warn of a trajectory's energy whenever the search jumps to an unrelated structure. A real change of electronic state at a given structure shows against its single point, and is then listed as a doubt."}, "known_errors": ["This sort of step missed our check against measurements. Against 2 measured activation energies of water's and methanol's sticking on Si(001), with zero-point terms added, r²SCAN+rVV10 was off by 0.45 eV on average (123% of their mean size), and too low in each. On the same structures the error was 0.27 eV (74%) in HSE06-D3(BJ), 0.33 eV (92%) in rev-vdW-DF2, 0.15 eV (40%) in RPBE. An apparent activation energy of sticking is only a rough measure of the saddle's energy from the gas. No precursor was checked.", "In 97 random steps of this kind, searched with one potential, a second search with twice the tries found a path more than 0.1 eV lower, or one with no barrier, in 16, where barriers averaged 0.9 eV. Three slower ones hadn't ended, and neither search can find a mechanism that wasn't among its routes.", "On our structures, mostly of non-metals, VASP's single points repeated 133 of r²SCAN+rVV10's barriers to 0.008 eV on average (1% of their mean size), and 159 reaction energies to 0.012 eV (1%). A finer k-mesh moved such values by under 0.01 eV on average (under 1%), and by 0.17 eV at most.", "Energies are electronic ones, extrapolated to no smearing, with no zero-point, thermal or entropy terms and no spin–orbit coupling. They hold for this slab and coverage, and the slab's size wasn't varied for this case."], "reacting_bonds": {"site_and_mechanism": "with the molecule's Zn brought to an As atom bonded to three Ga, and its C to a Ga atom bonded to three As, across the bond between those", "bonds_to_form": ["Zn61–As60", "C63–Ga50"], "bonds_to_break": ["Zn61–C63"], "bonds_free_to_break_or_stay": ["As60–Ga50"]}, "outcome": "No barrier was found along this path. DFT followed it downhill to the reacted state. It starts 0.35 eV below the reactants apart, with the gas's nearest atom 3.3 Å from one of the surface's. That took a rough scan of the bonds' lengths out of a shallow minimum, which rose by no more than 0.02 eV. The gas can also stay whole, as the adsorbed complex, and the barrier from that is unknown.", "values": [{"quantity": "barrier from the path's start to its end", "definition": "No saddle was found, in r²SCAN+rVV10. The other methods didn't test that.", "eV": {"r²SCAN+rVV10": 0.0}}, {"quantity": "adsorption energy", "definition": "The energy of the adsorbed complex less that of the reactants apart. It's negative where the gas binds, before it reacts. Only places near the reacting sites were searched.", "eV": {"r²SCAN+rVV10": -0.99, "HSE06-D3(BJ)": -1.12, "rev-vdW-DF2": -0.64, "RPBE": 0.56, "ωB97M-V": -0.97}, "agreement": "The slab's 4 methods with dispersion agree on the sign, and span 0.48 eV, or 48% of r²SCAN+rVV10's value. RPBE, without dispersion, has the opposite sign to r²SCAN+rVV10."}, {"quantity": "reaction energy", "definition": "The energy of the path's end less that of the reactants apart. It's negative where the step releases energy. The product is the minimum in which this path ends, and may not be the lowest.", "eV": {"r²SCAN+rVV10": -1.58, "HSE06-D3(BJ)": -1.81, "rev-vdW-DF2": -1.29, "RPBE": -0.34, "ωB97M-V": -1.63}, "agreement": "The slab's 4 methods with dispersion agree on the sign, and span 0.52 eV, or 33% of r²SCAN+rVV10's value. RPBE, without dispersion, has the same sign as r²SCAN+rVV10."}], "notes": ["A separate search over sites and conformers found no product of this equation alone that lies more than 0.05 eV below this path's."], "states": {"about": "All of these are r²SCAN+rVV10's, unless a key names another method. An atom's number is its place in the cell, and a bonded neighbour is any atom within about 1.3 times the sum of the covalent radii, which at a saddle can be a mere contact. Energies count from the surface before the step, with any arriving gas far away. A slab's gap and edges are those of the whole thin slab at its k-points, surface states and underside included, so they aren't the material's own. Those points omit Γ, so they can overstate even the slab's gap, and serve only to compare states. Where a molecule has no bound empty level, its LUMO is a state of its box. The dipole is the whole cell's, and is positive where its positive end is on top.", "in_order": [{"state": "the surface before the step", "is": "a minimum", "lengths_Å": {"As60–Ga50": 2.42}, "bonded_neighbours_Å": {"Ga50": "As44 2.41, As60 2.42, As56 2.42", "As60": "Ga50 2.42, Ga54 2.42, Ga37 2.47"}, "bader_charges_e": {"Ga50": 0.68, "As60": -0.63}, "gap_eV": {"r²SCAN+rVV10": 1.69, "HSE06-D3(BJ)": 2.03}, "band_edges_from_the_vacuum_eV": {"r²SCAN+rVV10": {"highest_filled": -5.54, "lowest_empty": -3.85}, "HSE06-D3(BJ)": {"highest_filled": -5.7, "lowest_empty": -3.67}}, "dipole_e_Å": 0.0}, {"state": "the arriving gas", "is": "a molecule of ZnC₄H₁₀", "lengths_Å": {"Zn61–C63": 1.93}, "bonded_neighbours_Å": {"Zn61": "C63 1.93, C70 1.93", "C63": "H68 1.10, H67 1.10, C62 1.53, Zn61 1.93"}, "bader_charges_e": {"Zn61": 0.78, "C63": -0.31}, "homo_lumo_gap_eV": {"r²SCAN+rVV10": 5.15, "HSE06-D3(BJ)": 5.59}}, {"state": "the adsorbed complex", "is": "a minimum off the path, the lowest that was found with the gas whole, which may lie at another site", "energy_eV": -0.99, "lengths_Å": {"Zn61–C63": 2.05, "Zn61–Ga54": 2.76, "Zn61–As59": 2.85}, "bonded_neighbours_Å": {"Ga54": "As48 2.44, As60 2.46, As58 2.46, C63 2.46", "As59": "Ga53 2.43, Ga49 2.44, Ga38 2.48, Zn61 2.85", "Zn61": "C70 1.97, C63 2.05, As59 2.85", "C63": "H68 1.09, H67 1.09, C62 1.55, Zn61 2.05, Ga54 2.46"}, "bader_charges_e": {"Ga54": 0.75, "As59": -0.73, "Zn61": 0.78, "C63": -0.42, "sum over the atoms from the gas": 0.0}, "gap_eV": {"r²SCAN+rVV10": 1.71, "HSE06-D3(BJ)": 2.05}, "dipole_e_Å": 0.29, "other_bonds_since_the_reactants": "Ga54–C63 and As59–Zn61 formed"}, {"state": "the path's start", "is": "no minimum, but the point from which DFT's free relaxation began, as the potential's search placed it", "energy_eV": -0.35, "lengths_Å": {"Zn61–As60": 4.19, "C63–Ga50": 4.17, "Zn61–C63": 1.94, "As60–Ga50": 2.42}}, {"state": "the path's end", "is": "a minimum", "energy_eV": -1.58, "lengths_Å": {"Zn61–As60": 2.35, "C63–Ga50": 1.99, "Zn61–C63": 5.13, "As60–Ga50": 2.58}, "bonded_neighbours_Å": {"Ga50": "C63 1.99, As56 2.46, As44 2.49, As60 2.58", "As60": "Zn61 2.35, Ga54 2.42, Ga37 2.46, Ga50 2.58", "Zn61": "C70 1.94, As60 2.35", "C63": "H68 1.09, H67 1.09, C62 1.52, Ga50 1.99"}, "bader_charges_e": {"Ga50": 0.93, "As60": -0.79, "Zn61": 0.66, "C63": -0.33, "sum over the atoms from the gas": -0.02}, "gap_eV": {"r²SCAN+rVV10": 1.69, "HSE06-D3(BJ)": 2.04}, "dipole_e_Å": 0.27}]}, "structures": {"about": "Positions in Å of the reacting groups and the atoms that hold them, with the vacuum along +z. The slab is periodic in its plane, so two bonded atoms may be printed a cell apart. The minima and saddles are r²SCAN+rVV10's.", "the path's start": "Ga37 2.00 8.43 12.32; As44 3.99 4.21 12.24; Ga50 3.99 6.02 13.83; Ga54 0.00 6.04 13.81; As56 5.99 7.22 14.49; As60 2.00 7.22 14.49; Zn61 3.98 6.76 18.15; C62 5.07 4.16 18.72; C63 4.04 4.85 17.83; H64 4.89 4.35 19.78; H65 5.06 3.07 18.59; H66 6.09 4.49 18.51; H67 3.04 4.45 18.04; H68 4.23 4.62 16.77; C69 3.99 9.71 17.70; C70 3.94 8.60 18.76; H71 3.96 10.70 18.17; H72 4.91 9.66 17.11; H73 3.15 9.65 17.01; H74 4.77 8.71 19.46; H75 3.03 8.70 19.36", "the path's end": "Ga37 2.00 8.45 12.19; As44 4.00 4.30 12.31; Ga50 4.19 5.64 14.39; Ga54 -0.10 5.98 13.74; As56 6.00 7.30 14.48; As60 2.02 7.04 14.21; Zn61 1.03 8.69 15.55; C62 5.34 4.61 16.89; C63 4.05 4.57 16.06; H64 5.59 5.62 17.20; H65 5.25 3.99 17.79; H66 6.19 4.21 16.32; H67 3.21 4.97 16.63; H68 3.79 3.55 15.79; C69 1.24 10.68 17.68; C70 0.24 9.97 16.77; H71 0.73 11.34 18.39; H72 1.83 9.97 18.26; H73 1.94 11.30 17.11; H74 -0.48 9.38 17.36; H75 -0.38 10.70 16.23"}, "run_times": ["search for the step's paths with the learned potential PET-MAD and D3(BJ) (75 atoms): 5,565 s on 16 vCPUs (AMD EPYC).", "first guesses at the step's saddles with the learned potential PET-MAD and D3(BJ) (75 atoms): 252 s on 16 vCPUs (AMD EPYC).", "searches for saddles and their ends with a learned potential, and not DFT, 2 runs (75 atoms): 8 to 85 s each on one shared H100.", "relaxations with a learned potential, and not DFT, 2 runs (75 atoms): 46 to 56 s each on one shared H100.", "checks of the proposed structures with the learned potential PET-MAD and D3(BJ), 2 runs (75 atoms): 18 to 20 s each on 8 vCPUs (Intel Xeon).", "r²SCAN+rVV10 relaxation in our DFT code, with the learned potential PET-MAD choosing the steps, 9 runs (60 to 75 atoms): 90 to 356 s each on 16 vCPUs (AMD EPYC, Intel Xeon).", "r²SCAN+rVV10 single point in our DFT code, with a search for lower electronic states, 11 runs (60 to 75 atoms): 123 to 363 s each on 16 vCPUs (AMD EPYC, Intel Xeon).", "r²SCAN+rVV10 relaxation of a molecule in our DFT code, with the learned potential PET-MAD choosing the steps (15 atoms): 26 s on 8 vCPUs (AMD EPYC).", "r²SCAN+rVV10 single point of a molecule in our DFT code, with a search for lower electronic states (15 atoms): 30 s on 8 vCPUs (AMD EPYC).", "r²SCAN+rVV10 search for saddles and their ends in our DFT code, with the learned potential PET-MAD choosing the steps (75 atoms): 2,051 s on 16 vCPUs (Intel Xeon).", "search for the lowest product with the learned potential PET-MAD and D3(BJ) (75 atoms): 314 s on 16 vCPUs (AMD EPYC).", "rev-vdW-DF2 single point of a molecule in our DFT code, with a search for lower electronic states (15 atoms): 25 s on 8 vCPUs (Intel Xeon).", "RPBE single point of a molecule in our DFT code, with a search for lower electronic states (15 atoms): 13 s on 8 vCPUs (Intel Xeon).", "HSE06-D3(BJ) single point of a molecule in our DFT code, with a search for lower electronic states (15 atoms): 45 s on 8 vCPUs (Intel Xeon).", "ωB97M-V single point of a molecule in our DFT code, with a search for lower electronic states (15 atoms): 111 s on 8 vCPUs (Intel Xeon).", "rev-vdW-DF2 single point in our DFT code, with a search for lower electronic states (60 atoms): 93 s on 16 vCPUs (Intel Xeon).", "RPBE single point in our DFT code, with a search for lower electronic states (60 atoms): 114 s on 16 vCPUs (AMD EPYC 9755).", "HSE06-D3(BJ) single point in our DFT code, with a search for lower electronic states (60 atoms): 21 s on one H100.", "ωB97M-V single point in our DFT code, with a search for lower electronic states (60 atoms): 54 s on one H100.", "rev-vdW-DF2 single points on 2 structures in our DFT code, with a search for lower electronic states (75 atoms): 432 s on 16 vCPUs (Intel Xeon Platinum 8375C).", "RPBE single points on 2 structures in our DFT code, with a search for lower electronic states (75 atoms): 251 s on 16 vCPUs (AMD EPYC 9755).", "HSE06-D3(BJ) single points on 2 structures in our DFT code, with a search for lower electronic states (75 atoms): 1,915 s on 16 vCPUs (AMD EPYC).", "ωB97M-V single points on 2 structures in our DFT code, with a search for lower electronic states (75 atoms): 6,722 s on 16 vCPUs (Intel Xeon).", "r²SCAN+rVV10 force constants by finite differences in our DFT code, 3 runs (60 to 75 atoms): 921 to 4,463 s each on 16 vCPUs (AMD EPYC, AMD EPYC 9755, Intel Xeon).", "r²SCAN+rVV10 force constants by finite differences in our DFT code (15 atoms): 446 s on 8 vCPUs (Intel Xeon)."]}